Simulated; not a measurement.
{"formula": "Al4Sb3As", "space_group": "P-43m", "property": "vacancy", "of": {"defect": "As vacancy", "charge": 0}, "method": {"name": "r²SCAN+rVV10 supercell, relaxed in a fixed cell", "program": "dft", "known_error": "In 25 pure metals the vacancy's energy was 0.3 eV from the measured one on average and up to 1.1 eV off, and five vacancies other than O's in compounds with a gap were 0.2 to 1.1 eV too low; no alloy or metallic compound was checked, and of magnetic compounds only two oxides, whose O vacancies were 0.3 and 0.9 eV too high."}, "notes": ["It is in a supercell of 64 atoms that repeats every 12.1 Å.", "In the compound the chemical potential of As is at most its element's, and wherever it is lower, the vacancy costs less by as much.", "Only the neutral defect was calculated, though in a crystal with a gap a charged one may cost less.", "The values leave out spin–orbit coupling.", "The remaining notes are on the crystal's structure and ground state.", "Without spin–orbit coupling, a narrow gap in r²SCAN+rVV10 of a compound of Sb, Te, Hg or Tl can be too wide as well as too narrow.", "With spin–orbit coupling a gap in r²SCAN+rVV10 is usually too narrow, so it needn't be nearer the real one than the gap without."], "values": {"formation_energy_with_its_atom_put_in_its_element_eV": 4.65, "the_same_with_no_atom_moved_eV": 4.84, "element_as": "grey As (space group R-3m)", "change_of_net_moment_muB": 1.0}, "structure": {"cell": {"a": 6.035}, "sites": [["Al", "4e", 0.2402, 0.2402, 0.2402], ["Sb", "3c", 0, 0.5, 0.5], ["As", "1a", 0, 0, 0]], "relaxed_in": "r²SCAN+rVV10", "starting_structure": "an ordered model of a disordered alloy, made by putting other elements into a structure from the Materials Project or the Crystallography Open Database and relaxing it with the learned potential PET-OMat"}, "ground_state": {"method": "r²SCAN+rVV10", "program": "dft", "energy_above_hull_meV_per_atom": 25, "magnetic_order": "none"}, "notes_on_the_results": {"notes": ["Relaxing moves the nearest atoms: 4 Al by 0.26 Å inwards on average.", "The crystal's gap in r²SCAN+rVV10 is 1.14 eV, and the vacancy leaves 1.0 electrons in it, about 0.6 eV above the valence band (from 0.5 to 1.0 eV in this cell), and 2.0 empty states in it, about 0.9 eV above the valence band (from 0.5 to 1.0 eV in this cell). Further empty levels lie down to about 0.2 eV under the conduction band.", "The final run's finer k-points raised the vacancy's energy by 0.17 eV, which is included. A learned potential (PET-OMat) gave DFT its first guess, and found no other low minimum by pushing the atoms around this vacancy."]}, "run_times": {"this_property": ["The learned potential PET-OMat, relaxations of a supercell with a vacancy (63 atoms, 1 defect position): 28 s on 16 vCPUs (AMD EPYC).", "r²SCAN+rVV10 relaxation in a fixed cell, 3 runs (4 k-points): from 14 s (64 atoms, 4 steps) to 22 s (63 atoms, spin-polarised, 2 steps) on 16 vCPUs (AMD EPYC), summing to 54 s.", "r²SCAN+rVV10 single point, 4 runs (63 atoms, spin-polarised): from 17 s (4 k-points) to 43 s (3×3×3 k-mesh) on 16 vCPUs (AMD EPYC), summing to 1.7 min.", "r²SCAN+rVV10 single point (8 atoms, 6×6×6 k-mesh): 9 s on 4 vCPUs (AMD EPYC).", "Together these used 49 vCPU-minutes.", "Its runs, timed or not, include those on the perfect crystal, but not any shared ones behind its element's energy."]}}